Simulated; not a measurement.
{"formula": "Li2Mg2IrAuIn2", "space_group": "P-4m2", "property": "Mössbauer parameters", "of": {"nucleus": "193Ir"}, "method": {"name": "r²SCAN", "program": "dft", "known_error": "These runs use's own PAW data, which differ from the ground state's."}, "notes": ["Spin–orbit coupling is left out, which can move the gradients at and beside Ir, Au and In. In our tests it moved some heavy elements' by next to nothing, and Bi's in Bi₂Se₃ by over half."], "structure": {"cell": {"a": 4.575, "c": 6.55}, "sites": [["Li", "1a", 0, 0, 0], ["Li", "1c", 0.5, 0.5, 0.5], ["Mg", "2g", 0, 0.5, 0.2388], ["Ir", "1b", 0.5, 0.5, 0], ["Au", "1d", 0, 0, 0.5], ["In", "2g", 0, 0.5, 0.7653]], "relaxed_in": "r²SCAN", "starting_structure": "a calculated one from the Open Quantum Materials Database"}, "values": {"sites": {"Ir": {"isomer_shift_mm_per_s": -0.05, "quadrupole_splitting_mm_per_s": -0.08, "Vzz_1e21_V_per_m2": -0.53, "asymmetry": 0, "Vzz_axis": "along c"}}}, "ground_state": {"method": "r²SCAN", "program": "dft", "energy_above_hull_meV_per_atom": 0, "magnetic_order": "none"}, "notes_on_the_results": {"notes": ["The parameters are for atoms at rest. Velocities are for the γ ray of 73 keV. The splitting has the sign of eQVzz, for the ground level's tabulated quadrupole moment Q of +751 mb (Stone, IAEA, INDC(NDS)-0833, 2021).", "At Ir, a coarser mesh of k-points changes the quadrupole splitting by 0.01 mm/s.", "By Löwdin's projections in the DFT code, Ir's d orbitals hold 8.51 electrons, and dxy + dx²−y² − (dxz + dyz)/2 − dz² is 0.00, with z along the axis of Vzz. These counts move charge from anions to cations, so they compare only between sites with like neighbours, and to about 0.03 electron. A positive imbalance makes Vzz more positive, but uneven p orbitals, which aren't counted, often outweigh it.", "The isomer shift is against Ir metal, from the density at the nucleus by a straight line that is fitted to the measured shifts of 7 sites. So few sites make the known error itself unsure, and five of them are complex ions, which we calculated in salts of our own choice."]}, "run_times": {"this_property": ["r²SCAN single point with electric field gradients (8 atoms, 2,916 k-points): 2.4 min on 4 vCPUs (Intel Xeon).", "r²SCAN single point with electric field gradients on a coarser k-mesh as a check (8 atoms, 1,372 k-points): 26 s on 4 vCPUs (Intel Xeon).", "r²SCAN single point (8 atoms, 640 k-points): 38 s on 4 vCPUs (Intel Xeon).", "Together these used 14 vCPU-minutes."]}}